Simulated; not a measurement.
{"material": "amorphous B₅₅H₂₃N₁₆C₆ at 2.103 g/cm³", "family": "covalent amorphous films", "design": {"base": "B", "second": "N", "second_percent": 16, "third": "H", "third_percent": 23, "fourth": "C", "fourth_percent": 6, "packing": 82}, "nominal_atomic_percent": {"B": 55.0, "C": 6.0, "H": 23.0, "N": 16.0}, "method": "Learned potentials (NEPs) cooled 6 melts of about 119 atoms (starting temperature 3000 to 3800 K) at 6.6 to 8.3 K/ps, at the design's density. Of several coolings of each, the amorphous one of lowest energy was annealed by the learned potential PET-MAD. The amorphous ones were 6 from NEP89. r²SCAN+rVV10 then relaxed each glass's atoms at 0 K. Springs hindered gas molecules from forming while it was hot, and where there is Si they also hinder any O from bonding to C or H. The density is an input. So fast a quench leaves far more dangling bonds than a real film has, and the composition may really crystallise or unmix. VASP then calculated the cells in r²SCAN+rVV10 at one k-point, without spin. A cell counts as relaxed if no force is over 0.15 eV/Å. A learned potential proposes how the ions follow a strain or a field, and directions in which it slides are pinned. That can leave one cell's modulus a fifth too high. The moduli are Voigt's averages, an upper bound. Neighbours are counted within 0.4 Å of the sum of their covalent radii but not across four-membered rings, and their means are over the atoms other than hydrogen. The mean bond length averages each kind of bond's median, and leaves out bonds to hydrogen. The formation energy is from the elements' crystals and molecules, whose runs had their own cutoff and k-meshes, with no correction. The electrons' responses are plain r²SCAN's. The spectrum is of independent electrons on a finer mesh, with the empty bands raised by HSE06's shift. The index is at 633 nm, from ε∞ in a finite field, with that spectrum's dispersion. A defect's absorption can pull a cell's index below √ε∞.", "check_against_measurements": {"summary": "Against measurements on deposited films, at their measured densities, this method's mean error, and its root-mean-square error in a change, were: Young's modulus 15% high and 31% (9 cases, and 4 with no value); index 31% high and 76% (10 cases, and 7 with no value); dielectric constant κ 4% low and 23% (13 cases, and 1 with no value). Over amorphous materials of all sorts, they were 1% high and 2% for 50 bond lengths, and 1% high and 13% for 53 coordination numbers. The index did no better than predicting no change. No formation energy or thermal conductivity was compared.", "properties": {"Young's modulus": {"bar": "missed, with an error in a change of 31%, against a bar of 22% and 143% for predicting no change", "least_change_taken_as_resolved": "37%"}, "dielectric constant κ": {"bar": "missed, with an error in a change of 23%, against a bar of 15% and 40% for predicting no change", "least_change_taken_as_resolved": "27%"}, "mean bond length": {"bar": "missed, with an error in a change of 2.7% among films, against a bar of 2% and 22% for predicting no change", "least_change_taken_as_resolved": "4%"}, "mean coordination number": {"bar": "missed, with an error in a change of 13% (15% among films), against a bar of 10% and 69% for predicting no change", "least_change_taken_as_resolved": "17%"}}, "failed": {"refractive index": "an error in a change of 76%, against a bar of 3.5% and 18% for predicting no change"}}, "caution": "Some of these results are doubtful; see the notes after them.", "density_g_per_cm3": {"mean": 2.103, "standard_error": 0.0, "cells": 6}, "youngs_modulus_gpa": {"mean": 229.508, "standard_error": 7.099, "cells": 5}, "refractive_index": {"mean": 2.683, "standard_error": 0.042, "cells": 4}, "static_dielectric_constant": {"mean": 8.141, "standard_error": 0.445, "cells": 3}, "mean_coordination": {"mean": 4.61, "standard_error": 0.031, "cells": 6}, "mean_bond_length_angstrom": {"mean": 1.671, "standard_error": 0.003, "cells": 6}, "formation_energy_ev_per_atom": {"mean": -0.237, "standard_error": 0.017, "cells": 6}, "pressure_gpa": {"mean": 3.357, "standard_error": 0.935, "cells": 6}, "reuss_lower_bound_on_youngs_modulus_gpa": 205.989, "neighbours": {"B": {"B": {"number": 3.561, "median_distance_angstrom": 1.774}, "C": {"number": 0.334, "median_distance_angstrom": 1.596}, "H": {"number": 0.237, "median_distance_angstrom": 1.187}, "N": {"number": 0.888, "median_distance_angstrom": 1.495}}, "C": {"B": {"number": 3.047, "median_distance_angstrom": 1.596}, "C": {"number": 0.093, "median_distance_angstrom": 1.511}, "H": {"number": 1.023, "median_distance_angstrom": 1.091}}, "H": {"B": {"number": 0.567, "median_distance_angstrom": 1.187}, "C": {"number": 0.268, "median_distance_angstrom": 1.091}, "N": {"number": 0.22, "median_distance_angstrom": 1.027}}, "N": {"B": {"number": 3.053, "median_distance_angstrom": 1.495}, "H": {"number": 0.316, "median_distance_angstrom": 1.027}}}, "notes_on_the_results": {"remarks": ["Cell 1 gave no ions' response. The learned potential, which proposes the ions' moves, kept sliding into other minima.", "Cell 6 gave no elastic constants. The learned potential, which proposes the ions' moves, kept sliding into other minima.", "The cells together hold free molecules, which a real film might lose: 1 CH4.", "HSE06's highest filled and lowest empty levels at Γ, which may be a defect's, lie 1.64, 1.43, 1.48, 1.96 eV apart in the cells. It puts the six levels on each side of the gap 0.66 eV further apart, on average, than r²SCAN does.", "The cells' own indices are 2.615, 2.779, 2.765, 2.657.", "These cells' mean spectrum absorbs at the index's wavelength (α is about 100,000 cm⁻¹), so that figure is the real part."]}, "run_times": ["melt and quenches on learned NEPs in LAMMPS, and an anneal on PET-MAD-S 1.6, 6 runs (117 to 122 atoms): 5,975 to 8,356 s each on 4 vCPUs (AMD EPYC).", "r²SCAN+rVV10 relaxation in VASP, 6 runs (117 to 122 atoms): 260 to 1,216 s each on 16 vCPUs (AMD EPYC, Intel Xeon).", "r²SCAN response to a field in VASP, 4 runs (117 to 119 atoms): 479 to 928 s each on 16 vCPUs (AMD EPYC, Intel Xeon).", "r²SCAN+rVV10 force constants in VASP, with no result: 446 s on 16 vCPUs (AMD EPYC).", "r²SCAN+rVV10 elastic constants in VASP, 5 runs (117 to 119 atoms): 442 to 1,769 s each on 16 vCPUs (AMD EPYC, Intel Xeon).", "HSE06 levels in VASP, 4 runs (117 to 119 atoms): 48 to 105 s each on 16 vCPUs (AMD EPYC, Intel Xeon).", "r²SCAN optical spectrum in VASP, 4 runs (117 to 119 atoms): 236 to 352 s each on 16 vCPUs (AMD EPYC, Intel Xeon).", "r²SCAN+rVV10 force constants in VASP, 3 runs (119 atoms): 477 to 796 s each on 16 vCPUs (AMD EPYC, Intel Xeon).", "r²SCAN+rVV10 elastic constants in VASP, with no result: 386 s on 16 vCPUs (Intel Xeon)."]}